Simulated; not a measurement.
{"formula": "La5RuSn3", "space_group": "P6_3/mcm", "property": "Mössbauer parameters", "of": {"nucleus": "99Ru"}, "method": {"name": "r²SCAN", "program": "dft", "known_error": "In our tests its isomer shifts missed 11 measured ones by 0.06 mm/s on average, of a range of 1.9."}, "notes": ["The parameters are for atoms at rest. Velocities are for the γ ray of 89.4 keV. The coupling is eQVzz, for the excited level's tabulated quadrupole moment Q of +231 mb (Stone, IAEA, INDC(NDS)-0833, 2021).", "The isomer shift is against Ru metal, from the density at the nucleus by a straight line that is fitted to the measured shifts of 11 sites. Four of those are complex ions, which we calculated in salts of our own choice. We haven't compared this nucleus's calculated couplings with measured ones.", "Spin–orbit coupling is left out, which can move the gradients at and beside Sn. In our tests it moved some heavy elements' by next to nothing, and Bi's in Bi₂Se₃ by over half."], "caution": "Some of these results are doubtful; see the notes after them.", "values": {"sites": {"Ru": {"isomer_shift_mm_per_s": 0.43, "quadrupole_coupling_mm_per_s": -0.07, "Vzz_1e21_V_per_m2": -0.88, "asymmetry": 0, "Vzz_axis": "along c"}}}, "structure": {"cell": {"a": 9.65, "c": 7.084}, "sites": [["La", "4d", "1/3", "2/3", 0], ["La", "6g", 0.2331, 0, 0.25], ["Ru", "2b", 0, 0, 0], ["Sn", "6g", 0.5912, 0, 0.25]], "relaxed_in": "r²SCAN", "starting_structure": "a guess, made by putting other elements into another crystal's structure, and relaxing or resizing it with learned potentials"}, "ground_state": {"method": "r²SCAN", "program": "dft", "energy_above_hull_meV_per_atom": 67, "magnetic_order": "none"}, "notes_on_the_results": {"notes": ["At Ru, a coarser mesh of k-points changes the quadrupole coupling by 0.01 mm/s.", "By Löwdin's projections, Ru's d orbitals hold 7.55 electrons, and dxy + dx²−y² − (dxz + dyz)/2 − dz² is +0.08, with z along the axis of Vzz. These counts move charge from anions to cations, so they compare only between sites with like neighbours, and to about 0.03 electron. A positive imbalance makes Vzz more positive, but uneven p orbitals, which aren't counted, often outweigh it."]}, "run_times": {"this_property": ["r²SCAN single point with electric field gradients (18 atoms, 441 k-points): 37 s on 16 vCPUs (Intel Xeon).", "r²SCAN single point with electric field gradients (18 atoms, 175 k-points): 43 s on 4 vCPUs (Intel Xeon).", "r²SCAN single point (18 atoms, 175 k-points): 62 s on 4 vCPUs (Intel Xeon).", "Together these used 17 vCPU-minutes."]}}